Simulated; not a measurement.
{"formula": "Gd2O3", "space_group": "Ia-3", "property": "relaxed structure and ground state", "method": {"name": "rev-vdW-DF2", "program": "VASP 6.6.1", "in_general": "The crystal is relaxed with density functional theory in VASP, a plane-wave PAW code, using rev-vdW-DF2, a nonlocal van der Waals functional, with spin. DFT starts from a learned potential's guess (PET-MAD or PET-OMat) where that lies near the starting structure, and from the starting structure too where the guess goes far. A few collinear magnetic orders are tried wherever a moment survives, and the relaxation keeps the starting symmetry unless such an order lowers it. All this is at 0 K, for perfectly ordered crystals, without zero-point energy, spin–orbit coupling or a Hubbard U. VASP gives the energies, forces and stresses, and our own optimiser moves the atoms and the cell, with the stress corrected for the finite cutoff."}, "structure": {"cell": {"a": 10.801}, "sites": [["Gd", "8a", 0, 0, 0], ["Gd", "24d", 0.2812, 0, 0.25], ["O", "48e", 0.0993, 0.1409, 0.6292]], "relaxed_in": "rev-vdW-DF2", "starting_structure": "a measured one from the Crystallography Open Database", "before_relaxation": {"space_group": "Ia-3", "cell": {"a": 10.811}, "sites": [["Gd", "8a", 0, 0, 0], ["Gd", "24d", 0.2793, 0, 0.25], ["O", "48e", 0.0986, 0.139, 0.624]]}}, "values": {"volume_Å3_per_atom": 15.75, "density_g_per_cm3": 7.64, "formation_energy_eV_per_atom": -3.646, "band_gap_eV": 3.09, "least_direct_gap_eV": 3.16, "magnetic_order": "ferrimagnetic", "net_spin_moment_μB_per_formula_unit": 0.0, "largest_atomic_spin_moment_μB": 6.79}, "measured": ["Measured at 293 K: a = 10.811 Å (Delacotte et al., Chemistry of Materials, 2022; COD 4004084). The relaxed volume is 0.3% smaller. In the measured cell, the relaxed fractional coordinates put every atom within 0.06 Å of its measured place."], "notes_on_the_results": {"notes": ["Relaxed Gd₂O₃: space group Ia-3, 40 atoms in the primitive cell, 15.75 Å³ per atom, 7.64 g/cm³", "Neighbours: Gd1 has 6 O at 2.33 Å [GdO₆ octahedron, angles 79 to 101°]. Gd2 has 6 O (2 at 2.29, 2 at 2.30 and 2 at 2.38 Å). O has 4 Gd at 2.29 to 2.38 Å. The shortest Gd–Gd distance is 3.59 Å.", "Formation energy: −3.646 eV per atom, from hcp Gd (space group P6_3/mmc, antiferromagnetic in rev-vdW-DF2, unlike the real metal) and O₂ molecules.", "Magnetism: ferrimagnetic, with no net moment. Its opposed Gd moments are equal, as in an antiferromagnet, and it counts as ferrimagnetic only because no symmetry relates their sites. Spins are opposed in 2/3 of the Gd1–Gd2 pairs at 3.59 Å and in 2/3 of the Gd2–Gd2 pairs at 3.60 Å. The moments within atomic spheres, whose radii are about 0.4 of each atom's shortest bond and so grow with it, are Gd1 6.79; Gd2 6.79 and −6.79 μB.", "This is the lowest state found from nine collinear starts. On the structure relaxed from parallel spins, rougher runs with fewer k-points give the states these energies in meV per Gd, by the share of pairs that are opposed: 2/3 of Gd1–Gd2 at 3.59 Å and 1/3 of Gd1–Gd1 at 5.40 Å, −10.0; this order (2/3 of Gd1–Gd2 at 3.59 Å and none of Gd1–Gd1 at 5.40 Å), −9.0; half of Gd1–Gd2 at 3.59 Å and 1/3 of Gd1–Gd1 at 5.40 Å, −8.9; all of Gd1–Gd2 at 3.59 Å and none of Gd1–Gd1 at 5.40 Å, −6.5; parallel, 0. With the full k-points, and relaxed only where that promised a gain, this state lies 9.0 meV per Gd below parallel spins. Relaxing this order promised next to no gain, so its structure is the one to which the parallel start relaxed. The list leaves out further states, from −8.9 up.", "Band gap (rev-vdW-DF2): 3.09 eV, indirect, from H to Γ. Both edges belong to the spin of the positive moments. The least direct gap within one spin is 3.16 eV, at Γ."]}, "run_times": {"this_calculation": ["The learned potential PET-OMat, first guess at the structure, which DFT may not use (40 atoms): 10 s on 4 vCPUs (AMD EPYC).", "VASP, rev-vdW-DF2 single point, 13 runs (spin-polarised): from 3.8 min (40 atoms, 2×2×2 k-mesh, light settings) to 97 min (80 atoms, 16 k-points) on 32 vCPUs, summing to 4.4 h.", "The learned potential PET-OMat, finite-difference Hessian to precondition DFT's relaxation (40 atoms): 10 s on 4 vCPUs (Intel Xeon).", "VASP, rev-vdW-DF2 relaxation (40 atoms, 2×2×2 k-mesh, spin-polarised, 3 steps): 20 min on 32 vCPUs (Intel Xeon).", "VASP, rev-vdW-DF2 single point with band energies (40 atoms, 32 k-points, bands at 87 k-points, spin-polarised): 1.7 h on 32 vCPUs (AMD EPYC).", "Together these used 204 vCPU-hours."]}}